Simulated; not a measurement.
{"formula": "BaAgAuSiTe4", "space_group": "C2", "property": "electronic permittivity and Born charges", "method": {"name": "HSE06 perturbation theory, with the ions held, on the structure from r²SCAN+rVV10", "program": "dft", "known_error": "In our tests of HSE06 on 19 crystals without moments, the electronic permittivity was typically 2% from the measured one, and at worst 35% too low."}, "notes": ["The structure's stability wasn't tested in HSE06.", "The values leave out spin–orbit coupling.", "The remaining notes are on the crystal's structure and ground state.", "r²SCAN+rVV10 puts Cu's and Ag's filled d levels too high, so such a compound's gap is typically 0.6 to 1.1 eV too narrow, and can close."], "caution": "Some of these results are doubtful; see the notes after them.", "structure": {"cell": {"a": 10.66, "b": 8.776, "c": 7.334, "beta": 131.82}, "sites": [["Ag", "2a", 0, 0, 0], ["Ba", "2b", 0, 0.6621, 0.5], ["Au", "2a", 0, 0.3273, 0], ["Si", "2b", 0, 0.1592, 0.5], ["Te", "4c", 0.1858, 0.3233, 0.8836], ["Te", "4c", 0.1899, -0.0048, 0.494]], "relaxed_in": "r²SCAN+rVV10", "starting_structure": "a calculated one from the Open Quantum Materials Database"}, "values": {"electronic_permittivity": null, "refractive_index": null, "principal_refractive_indices": null, "birefringence": null, "reflectance_below_the_gap": null, "electronic_polarisability_Å3_per_formula_unit": null, "electronic_permittivity_tensor": null, "born_charges_e": null}, "ground_state": {"method": "r²SCAN+rVV10", "program": "dft", "energy_above_hull_meV_per_atom": 33, "magnetic_order": "none"}, "notes_on_the_results": {"notes": ["The numbers that follow are only as calculated, and are too unsure to count as results. The response to a field didn't converge with the k-points of our usual mesh, and no finer one was run.", "Electronic permittivity ε∞, with the ions held: 7.00 along b, and from 7.59 to 8.77 in the plane of a and c, with a mean of 7.79. Well below the gap and above the vibrations, the mean gives a refractive index of 2.791, and the birefringence is 0.317.", "Born charges in e, as means over directions: Ag +1.18 (principal values +1.00, +1.16 and +1.38), Ba +2.80 (principal values +2.27, +3.06 and +3.07), Au +0.67 (principal values −0.09, +1.03 and +1.06), Si +2.18 (principal values +1.63, +2.26 and +2.66), Te1 −1.60 (principal values −2.04, −1.53 and −1.23), Te2 −1.81 (principal values −2.25, −1.83 and −1.35).", "Where the gap without exact exchange is narrow or closed, as it is here, HSE06's electronic permittivity can be far off."]}, "run_times": {"this_property": ["HSE06 single point (8 atoms, 32 k-points): 26 s on 16 vCPUs (AMD EPYC).", "HSE06 DFPT permittivity and Born charges with their ground state (8 atoms, 32 k-points): 9.2 min on 32 vCPUs (AMD EPYC).", "Together these used 5.0 vCPU-hours."]}}